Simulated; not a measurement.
{"formula": "C14H12O5", "space_group": "P-1", "property": "effective masses", "method": {"name": "r²SCAN+rVV10 without spin–orbit coupling or phonons, as the bare bands' conductivity masses, averaged over each edge's carriers at 300 K", "program": "The DFT code and BoltzTraP2 26.3.1", "known_error": "We have no test on crystals of molecules or on bands as narrow as its electrons', whose masses depend strongly on the functional, and whose real carriers often hop as small polarons."}, "notes": ["A carrier's mass is the harmonic mean over directions.", "The distance to the next band is the least at one k-point, among the states within 0.1 eV of the edge.", "A density-of-states mass gives the effective density of states at 300 K, and can lie under the conductivity mass where a band isn't parabolic.", "Values are capped at 50 mₑ. A heavier mass is only rough, and the interpolation's noise can make it far too light.", "Coordinates of k are in the reciprocal axes of the conventional cell.", "The remaining notes are on the crystal's structure and ground state.", "In a crystal of molecules, the gap in r²SCAN+rVV10 was typically 35 to 45% narrower than by G₀W₀ in our tests."], "values": {"electron_mass_mₑ": 9.7, "electron_masses_by_direction_mₑ": {"at 13° from [011]": 6.3, "at 17° from [11−1]": 12, "at 18° from [1−11]": 16}, "electron_density_of_states_mass_mₑ": 8.7, "effective_density_of_conduction_states_at_300_K_per_cm3": 6.4e+20, "conduction_bottom_at": "zone-boundary point k = (0.5, 0, 0)", "distance_to_the_next_conduction_band_eV": 0.01, "hole_mass_mₑ": 2.8, "hole_masses_by_direction_mₑ": {"at 11° from [110]": 1.6, "at 11° from [1−10]": 2.3, "normal to the ab plane": "over 50"}, "hole_density_of_states_mass_mₑ": 4.2, "effective_density_of_valence_states_at_300_K_per_cm3": 2.1e+20, "valence_top_at": "zone-boundary point k = (0, 0, 0.5)", "distance_to_the_next_valence_band_eV": 0.33}, "structure": {"cell": {"a": 8.105, "b": 8.142, "c": 9.18, "alpha": 88.22, "beta": 97.92, "gamma": 110.49}, "sites": [["C", "2i", 0.0205, 0.1816, 0.1738], ["C", "2i", 0.0262, 0.818, 0.6744], ["C", "2i", 0.0328, 0.3056, 0.5758], ["C", "2i", 0.0786, 0.3065, 0.4339], ["C", "2i", 0.1002, 0.4441, 0.83], ["C", "2i", 0.1236, 0.8247, 0.3914], ["C", "2i", 0.1473, 0.4403, 0.6794], ["C", "2i", 0.1795, 0.9447, 0.6347], ["C", "2i", 0.2104, 0.2141, 0.155], ["C", "2i", 0.2298, 0.9491, 0.4956], ["C", "2i", 0.2946, 0.562, 0.6365], ["C", "2i", 0.3386, 0.5643, 0.4905], ["C", "2i", 0.4421, 0.0903, 0.7918], ["C", "2i", 0.471, 0.7553, 0.1065], ["H", "2i", 0.0302, 0.5423, 0.1752], ["H", "2i", 0.0887, 0.3209, 0.8858], ["H", "2i", 0.1628, 0.8292, 0.2827], ["H", "2i", 0.2107, 0.1282, 0.0664], ["H", "2i", 0.1976, 0.5536, 0.8949], ["H", "2i", 0.2885, 0.1926, 0.255], ["H", "2i", 0.2721, 0.3506, 0.1238], ["H", "2i", 0.3501, 0.0511, 0.4713], ["H", "2i", 0.3289, 0.7074, 0.1126], ["H", "2i", 0.3823, 0.6688, 0.7087], ["H", "2i", 0.5271, 0.6529, 0.1334], ["H", "2i", 0.5094, 0.2, 1.0056], ["O", "2i", 0.0959, 0.849, 0.9316], ["O", "2i", 0.2233, 0.4338, 0.393], ["O", "2i", 0.2749, 0.08, 0.7339], ["O", "2i", 0.4643, 0.6697, 0.4412], ["O", "2i", 0.4946, 0.0177, 0.2337]], "relaxed_in": "r²SCAN+rVV10", "starting_structure": "a measured one from the Crystallography Open Database"}, "ground_state": {"method": "r²SCAN+rVV10", "program": "dft", "energy_above_hull_meV_per_atom": 216, "magnetic_order": "none"}, "notes_on_the_results": {"notes": ["Holes, whose edge lies at the zone-boundary point k = (0, 0, 0.5): 1.60 mₑ at 11° from [110], 2.34 at 11° from [1−10] and 4500 normal to the ab plane, with a harmonic mean of 2.85. Their density-of-states mass, with all bands and valleys, is 4.18 mₑ. At the edge's own wavevector, the next band lies 0.46 eV lower. Among the states within 0.1 eV of the edge, that vertical distance falls to about 0.33 eV.", "The remaining notes are on the crystal's structure and ground state.", "Its volume ends 9% smaller than in the measured structure from which it began. The calculation leaves out thermal and zero-point expansion."]}, "run_times": {"this_property": ["r²SCAN+rVV10 single point with band energies, 6 runs (62 atoms, 3×3×3 k-mesh): from 14 s (bands at 2 k-points) to 62 s (bands at 320 k-points) on 16 vCPUs, summing to 3.7 min.", "BoltzTraP2, band interpolation and Boltzmann transport (62 atoms, 6 bands, 446 irreducible k-points): 5 s on 4 vCPUs (AMD EPYC).", "Together these used 60 vCPU-minutes."]}}